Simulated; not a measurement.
{"formula": "Hg2GeSiAs4", "space_group": "I-4", "property": "point defect", "of": {"defect": "Al on Si's site"}, "method": {"name": "HSE06 supercell at one k-point, with the atoms held where r²SCAN+rVV10 left them after a search in PBEsol, and corrected for its size", "program": "VASP 6.6.1, with our DFT code for the band gap and the permittivities, and pydefect 0.10.1 for the correction", "known_error": "Only two deep acceptors' levels were checked, which were 0.06 and 0.13 eV deeper than measured; those tests had no host whose gap r²SCAN closes."}, "caution": "Some of these results are doubtful; see the notes after them.", "values": {"host_band_gap_eV": 0.09, "stable_charges": [0, -1], "transition_levels": [{"charges": "0/-1", "above_valence_band_eV": 0.04, "below_conduction_band_eV": 0.05, "kind": "shallow acceptor"}]}, "structure": {"cell": {"a": 5.916, "c": 11.156}, "sites": [["Hg", "2a", 0, 0, 0], ["Hg", "2c", 0, 0.5, 0.25], ["Ge", "2b", 0, 0, 0.5], ["Si", "2d", 0, 0.5, 0.75], ["As", "8g", 0.2171, 0.2558, 0.6277]], "relaxed_in": "r²SCAN+rVV10", "starting_structure": "a calculated one from the Open Quantum Materials Database"}, "ground_state": {"method": "r²SCAN+rVV10", "program": "our DFT code", "energy_above_hull_meV_per_atom": 47, "magnetic_order": "none"}, "notes_on_the_results": {"notes": ["Charges from +1 to −1 were calculated, in a supercell of 48 atoms whose images lie 10.9 Å apart. There, at one mean-value k-point, away from Γ, VASP relaxed nine defect structures with PBEsol, and then, with r²SCAN+rVV10, the best at each charge that the defect held. A relaxation stops, often at its first step in the second functional, once it is predicted to gain under 4 meV more in the first or 8 meV in the second, and that gain is counted. One that runs out of steps may have up to 50 meV left. The size correction (after Kumagai and Oba) uses a static permittivity of 24, from our DFT code's perturbation theory with r²SCAN. That functional gives this crystal next to no gap, so the permittivity is a rough one, from a coarse k-mesh that avoids the points of high symmetry.", "VASP then ran HSE06 on two of the defect's structures and on the perfect cell, with the atoms held. Those are the states that were stable in r²SCAN or might become so, and the hybrid hasn't tested any other charge. The valence-band top is the perfect cell's highest level, moved by r²SCAN's step from its k-point to the true top, and the gap of 0.1 eV is HSE06's by our DFT code. Spin–orbit coupling is left out, and may narrow that gap by up to a few tenths of an eV.", "As the Fermi level rises through the gap, the defect's charge goes from 0 to −1. (0/−1) is shallow: no deeper state of its hole was found, and a hydrogen-like model with a calculated band mass of 1.7 free-electron masses binds it by roughly 0.04 eV. No positive state was found to be stable in the gap.", "Counting from the valence-band top, the study from r²SCAN+rVV10's energies, in the same gap, has (0/−1) shallow, about 0.04 eV from the valence-band top by a hydrogen-like model.", "At a charge of −1, it has 4 As at 2.42 Å, where Si had 4 As at 2.37 Å.", "With so narrow a gap in r²SCAN the bands are far from parabolic, so the band mass is rough, and so is a shallow level's depth. Only the nearest neighbours are listed, so longer bonds may be left out.", "A shallow level's depth isn't the hybrid's own, since the model takes its mass and permittivity from the study in r²SCAN. The level (0/−1) lies so near the conduction-band bottom that the charge −1 may not be stable.", "In r²SCAN+rVV10 the crystal's bands meet or nearly do, so its step to the valence-band top is rough.", "The remaining notes are on the crystal's structure and ground state.", "The ground state's bands, in r²SCAN+rVV10, touch or overlap only slightly, and that functional can close a real gap."]}, "run_times": {"this_property": ["Our DFT code, r²SCAN single point, 2 runs (8 atoms): 8 s (4×4×4 k-mesh) and 14 s (200 k-points) on 4 vCPUs (AMD EPYC).", "Our DFT code, r²SCAN single point with band energies, 5 runs (8 atoms): from 7 s (5×5×5 k-mesh, bands at 4 k-points) to 30 s (128 k-points, bands at 98 k-points) on 4 vCPUs (AMD EPYC), summing to 80 s.", "Our DFT code, r²SCAN single point with band energies (8 atoms, 128 k-points, bands at 545 k-points): 30 s on 16 vCPUs (AMD EPYC).", "Our DFT code, HSE06 single point with band energies, 4 runs (8 atoms, 75 k-points, bands at 3 k-points): 66 s to 1.8 min each on 16 vCPUs (AMD EPYC), summing to 5.3 min.", "Our DFT code, r²SCAN DFPT permittivity and Born charges with their ground state (8 atoms, 4×4×4 k-mesh): 3.0 min on 16 vCPUs (AMD EPYC).", "Our DFT code, r²SCAN DFPT Γ-point phonons with their ground state (8 atoms, 4×4×4 k-mesh): 11 min on 16 vCPUs (AMD EPYC).", "pydefect, finite-size charge corrections, 9 runs: 2 to 3 s each on 4 vCPUs (AMD EPYC), summing to 20 s.", "Its runs, timed or not, include those on the perfect crystal, and the semilocal search for the defect's structures."]}}